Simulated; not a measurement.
{"material": "Ti₃Pt₅ on 4H-SiC(000-1)", "family": "contacts to silicon carbide", "design": {"semiconductor": "4H-SiC", "face": "(000-1)", "contact": "Ti3Pt5"}, "name": "Ti₃Pt₅ on 4H-SiC(000-1)", "semiconductor": "4H-SiC", "semiconductor_face": "(000-1)", "contact": "Ti3Pt5", "contact_structure": "relaxed from COD 1522192", "contact_space_group": "Ibam", "spin": "none, so any magnetic order is left out", "terminating_element": null, "segregated_element": null, "method": "Periodic cells of alternating semiconductor and contact, each with two interfaces and its own orientation of the contact, which takes the strain. The learned potential PET-MAD chose each cell's endings and arrangement. Our DFT code then relaxed all but the semiconductor's middle in r²SCAN (PAW, 480 eV). A barrier joins r²SCAN's Fermi level to the bulk's HSE06 band edges through the electrostatic potential in that middle, with spin–orbit coupling in the valence edge. It is the named face's, and the interface energy is the mean of that face's and the opposite one's. The interface energy is against the bulk semiconductor and the strained contact, whose strain energy is the learned potential's, at the chemical potentials given, which are in the middle of any range that is left free, and against the pure element for any added atoms. That with no reservoir has each cell at the potentials that favour it least, of those that the two crystals allow. A relaxation has settled once its forces are under 0.12 eV/Å and the next step promises under 0.03 eV, or once they are under 0.35 eV/Å and two steps have gained under 0.03 eV.", "check_against_measurements": {"summary": "This method failed its comparison with measurements on such contacts. Against 8 published barriers of cleanly laid or reacted contacts on bare 6H-SiC, it was 0.39 eV off (root mean square), and 0.18 eV too high on average. Seven more, on oxygen-covered 3C-SiC, were 0.71 eV too low. Over all 15, the difference between two contacts was 0.51 eV off, which is worse than the 0.41 eV of predicting none, and had the right sign in only 12 of 23 pairs that differ by 0.2 eV or more. Most compounds, and interface energies, are unchecked. The calculated gaps are 0.11 to 0.14 eV under the measured ones in Hara's thesis (Kyoto University). So these values are this method's, and aren't known to be a real contact's.", "properties": {}}, "notes": ["with one cell, the barrier is that of the arrangement found, and another search could give a different one", "on this polar face the barrier is rough, as the potential's slope in the semiconductor's middle is followed in a straight line to the face", "every interface is clean and at 0 K; the search lets the outer 3 to 4 Å of each crystal mix, which for a reactive metal can take up most or all of the contact, as that may be only 11 Å thick", "the search is short and can miss the lowest arrangement, and the barriers have no image lowering or band bending", "the k-mesh is shifted to leave out the zone's centre, so states at a band's very edge aren't sampled; a negative barrier means that the Fermi level lies in the band, and its size is rough", "VASP supplied the band edges' small steps from the k-mesh to the true extrema, and the spin–orbit shift", "the search could add or remove outer atoms, so the element that meets the contact needn't be the one that usually ends this face"], "electron_barrier_eV": 1.56, "hole_barrier_eV": 1.58, "hse06_band_gap_eV": 3.14, "interface_energy_J_per_m2": 1.53, "interface_energy_with_no_reservoir_J_per_m2": 2.21, "values_are": "means over the cells", "cells_without_a_result": 0, "barrier_standard_error_eV": 0.27, "barrier_standard_error_is": "from the 0.27 eV by which such a contact's cells usually scatter", "chemical_potentials_against_the_elements_eV": {"Si": -0.36, "C": -0.36, "Ti": -1.37, "Pt": -0.82}, "cells": [{"contact_face": "(031)", "contact_strains_percent": [2.5, -2.2], "area_angstrom2": 73.7, "formula": "C81Pt35Si91Ti19", "electron_barrier_eV": 1.56, "hole_barrier_eV": 1.58, "interface_energy_J_per_m2": 1.53, "rough_electron_barrier_at_the_opposite_face_eV": 1.62, "k_mesh": [6, 2, 1], "largest_force_eV_per_angstrom": 0.117, "relaxation_settled": true, "thickest_mixed_layer_angstrom": 0.1, "contact_atoms": 54, "contact_atoms_over_3.6_angstrom_from_the_semiconductors": 27, "structure_from_the_learned_potential": {"lattice_angstrom": [[4.614, 2.664, 0.0], [-9.227, 10.655, 0.0], [-4.766, 3.373, 36.472]], "species": ["Ti", "Pt", "Pt", "Pt", "Ti", "Pt", "Ti", "Pt", "Pt", "Pt", "Pt", "Si", "Ti", "Pt", "Si", "Pt", "Si", "Si", "Si", "Si", "Si", "Si", "Si", "Si", "Si", "C", "C", "C", "C", "C", "C", "C", "C", "C", "Si", "Si", "Si", "Si", "Si", "Si", "Si", "Si", "Si", "C", "C", "C", "C", "C", "C", "C", "C", "C", "Si", "Si", "Si", "Si", "Si", "Si", "Si", "Si", "Si", "C", "C", "C", "C", "C", "C", "C", "C", "C", "Si", "Si", "Si", "Si", "Si", "Si", "Si", "Si", "Si", "C", "C", "C", "C", "C", "C", "C", "C", "C", "Si", "Si", "Si", "Si", "Si", "Si", "Si", "Si", "Si", "C", "C", "C", "C", "C", "C", "C", "C", "C", "Si", "Si", "Si", "Si", "Si", "Si", "Si", "Si", "Si", "C", "C", "C", "C", "C", "C", "C", "C", "C", "Si", "Si", "Si", "Si", "Si", "Si", "Si", "Si", "Si", "C", "C", "C", "C", "C", "C", "C", "C", "C", "Si", "Si", "Si", "Si", "Si", "Si", "Si", "Si", "Si", "C", "C", "C", "C", "C", "C", "C", "C", "C", "Si", "Si", "Si", "Si", "Si", "Si", "Si", "Si", "Si", "C", "C", "C", "C", "C", "C", "C", "C", "C", "Si", "Si", "Si", "Si", "Si", "Si", "Si", "Si", "Ti", "Pt", "Pt", "Pt", "Pt", "Ti", "Ti", "Pt", "Pt", "Ti", "Pt", "Pt", "Pt", "Ti", "Pt", "Ti", "Pt", "Ti", "Pt", "Pt", "Ti", "Pt", "Pt", "Ti", "Pt", "Pt", "Ti", "Pt", "Ti", "Pt", "Pt", "Ti", "Pt", "Ti", "Pt", "Pt", "Ti", "Pt", "Pt", "Ti"], "cartesian_positions_angstrom": [[-5.343, 6.906, -14.866], [-2.941, 8.221, -14.749], [-5.506, 9.575, -14.795], [-3.205, 5.381, -14.669], [-3.394, 11.604, -14.084], [-7.417, 11.537, -13.707], [-0.54, 2.352, -13.347], [4.051, 2.364, -12.882], [-0.749, 5.083, -12.808], [1.607, 3.639, -12.752], [-0.865, 7.889, -12.694], [-2.893, 6.556, -12.613], [-3.089, 3.75, -12.513], [-4.832, 8.06, -12.578], [-5.373, 10.536, -12.565], [-2.858, 9.889, -12.501], [-1.53, 2.622, -10.543], [1.538, 2.718, -10.526], [-4.627, 13.29, -10.54], [-0.123, 5.279, -10.473], [-3.098, 5.439, -10.369], [-1.494, 7.986, -10.348], [-6.104, 10.633, -10.347], [-3.035, 10.646, -10.314], [-4.622, 7.982, -10.274], [1.494, 6.221, -9.966], [1.539, 0.901, -9.909], [-0.027, 3.531, -9.806], [3.081, 3.542, -9.816], [-4.578, 11.559, -9.745], [-1.541, 6.221, -9.695], [-3.048, 8.857, -9.694], [-4.619, 6.227, -9.649], [-6.146, 8.889, -9.659], [-0.01, 3.54, -7.921], [1.532, 0.898, -7.949], [1.527, 6.215, -7.956], [3.078, 3.55, -7.928], [-4.604, 11.56, -7.864], [-1.539, 6.214, -7.836], [-3.06, 8.881, -7.815], [-4.609, 6.219, -7.796], [-6.147, 8.892, -7.804], [1.531, 4.445, -7.314], [-0.001, 1.772, -7.291], [-1.551, 4.421, -7.283], [3.064, 1.781, -7.285], [0.012, 7.089, -7.245], [-7.692, 9.796, -7.247], [-4.601, 9.782, -7.223], [-3.067, 7.106, -7.202], [-6.145, 7.111, -7.196], [0.002, 1.775, -5.381], [-7.694, 9.786, -5.352], [-6.16, 12.437, -5.375], [-6.151, 7.108, -5.321], [-4.61, 9.779, -5.336], [0.011, 7.092, -5.347], [-3.071, 7.104, -5.325], [1.538, 4.442, -5.387], [-1.543, 4.427, -5.37], [1.536, 0.899, -4.724], [-6.155, 8.89, -4.714], [-4.618, 11.556, -4.722], [-4.612, 6.209, -4.712], [-3.077, 8.882, -4.705], [-3.072, 3.543, -4.724], [-1.532, 6.205, -4.722], [3.075, 3.557, -4.74], [0.002, 3.551, -4.742], [1.538, 0.888, -2.832], [-6.152, 8.879, -2.832], [-4.614, 11.543, -2.832], [-4.614, 6.215, -2.832], [-3.076, 8.879, -2.832], [-3.076, 3.552, -2.832], [-1.538, 6.215, -2.832], [3.076, 3.552, -2.832], [0.0, 3.552, -2.832], [-6.152, 10.655, -2.209], [-4.614, 7.991, -2.209], [-3.076, 10.655, -2.209], [-3.076, 5.327, -2.209], [-1.538, 7.991, -2.209], [-1.538, 2.664, -2.209], [0.0, 5.327, -2.209], [0.0, 0.0, -2.209], [1.538, 2.664, -2.209], [-6.152, 10.655, -0.315], [-4.614, 7.991, -0.315], [-3.076, 10.655, -0.315], [-3.076, 5.327, -0.315], [-1.538, 7.991, -0.315], [-1.538, 2.664, -0.315], [0.0, 5.327, -0.315], [0.0, 0.0, -0.315], [1.538, 2.664, -0.315], [1.538, 0.888, 0.315], [-6.152, 8.879, 0.315], [-4.614, 11.543, 0.315], [-4.614, 6.215, 0.315], [-3.076, 8.879, 0.315], [-3.076, 3.552, 0.315], [-1.538, 6.215, 0.315], [3.076, 3.552, 0.315], [0.0, 3.552, 0.315], [1.538, 0.888, 2.203], [-6.152, 8.879, 2.203], [-4.614, 11.543, 2.203], [-4.614, 6.215, 2.203], [-3.076, 8.879, 2.203], [-3.076, 3.552, 2.203], [-1.538, 6.215, 2.203], [3.076, 3.552, 2.203], [0.0, 3.552, 2.203], [0.0, 1.776, 2.826], [-7.69, 9.767, 2.826], [-6.152, 12.431, 2.826], [-6.152, 7.103, 2.826], [-4.614, 9.767, 2.826], [0.0, 7.103, 2.826], [-3.076, 7.103, 2.826], [1.538, 4.44, 2.826], [-1.538, 4.44, 2.826], [0.003, 1.777, 4.712], [-7.688, 9.764, 4.718], [-6.148, 12.429, 4.716], [-6.153, 7.099, 4.727], [-4.614, 9.765, 4.725], [-0.0, 7.105, 4.726], [-3.081, 7.105, 4.726], [1.537, 4.442, 4.718], [-1.54, 4.439, 4.719], [1.54, 0.885, 5.34], [-6.153, 8.874, 5.357], [-4.61, 11.541, 5.357], [-4.616, 6.217, 5.371], [-3.08, 8.88, 5.373], [-3.075, 3.552, 5.358], [-1.543, 6.216, 5.348], [3.08, 3.552, 5.334], [-0.0, 3.55, 5.344], [3.084, 3.551, 7.21], [1.54, 0.886, 7.219], [-1.547, 6.209, 7.231], [-6.154, 8.875, 7.243], [0.001, 3.546, 7.228], [-4.608, 11.545, 7.245], [1.538, 6.21, 7.25], [-3.08, 8.881, 7.269], [-4.618, 6.214, 7.266], [1.557, 2.662, 7.828], [-6.152, 10.65, 7.847], [-0.016, 5.323, 7.844], [-1.546, 7.975, 7.881], [-0.001, 0.007, 7.855], [-1.529, 2.645, 7.862], [-3.076, 5.328, 7.886], [-4.626, 8.0, 7.909], [-3.07, 10.662, 7.91], [1.568, 2.655, 9.705], [-6.165, 10.674, 9.723], [-0.027, 5.314, 9.732], [-1.544, 7.929, 9.772], [-0.005, 0.022, 9.75], [-1.512, 2.628, 9.762], [-3.05, 5.321, 9.796], [-4.636, 8.013, 9.814], [-3.072, 10.684, 9.823], [1.543, 6.185, 10.296], [0.037, 3.52, 10.303], [-4.63, 6.208, 10.36], [1.525, 0.9, 10.34], [-4.636, 11.571, 10.354], [-3.068, 8.878, 10.4], [3.082, 3.53, 10.453], [-1.531, 6.181, 10.493], [-6.156, 8.933, 10.499], [1.427, 5.78, 12.092], [-4.879, 6.186, 12.186], [0.434, 3.673, 12.129], [-5.007, 11.695, 12.187], [-2.8, 8.856, 12.239], [-7.519, 11.577, 12.253], [-6.215, 9.535, 12.366], [2.862, 3.216, 12.42], [-1.482, 5.969, 12.726], [-1.375, 3.499, 13.502], [0.592, 7.232, 13.647], [-3.514, 7.256, 13.791], [-4.108, 10.094, 13.731], [-8.614, 10.131, 14.243], [-1.443, 8.809, 14.449], [-6.325, 8.658, 14.521], [3.135, 3.691, 14.774], [0.722, 2.554, 14.878], [-6.454, 11.594, 15.005], [0.481, 5.132, 15.346], [-1.793, 6.834, 16.096], [-1.934, 4.183, 15.906], [-4.141, 5.595, 16.206], [-3.918, 8.383, 16.28], [-1.694, 9.908, 16.916], [-6.608, 9.821, 16.872], [-4.213, 11.038, 16.478], [0.48, 0.663, 16.79], [2.705, 2.205, 17.349], [0.225, 3.395, 17.47], [2.466, 4.831, 17.558], [-0.027, 6.069, 17.826], [-2.489, 5.024, 18.387], [-2.334, 7.836, 18.73], [-4.602, 6.447, 18.717], [-4.892, 9.065, 18.721], [-2.692, 10.522, 19.321], [-7.128, 10.76, 19.179], [-4.814, 12.077, 19.238], [-0.084, 1.553, 19.316], [2.056, 3.134, 19.872], [1.885, 5.819, 20.028], [-0.386, 4.551, 20.145], [-0.2, 7.289, 20.591], [-2.554, 6.154, 21.074], [-5.218, 7.403, 21.077], [-2.874, 8.698, 21.439], [-5.481, 9.992, 21.198]]}, "structure_relaxed_in_r2scan": {"lattice_angstrom": [[4.614, 2.664, 0.0], [-9.227, 10.655, 0.0], [-4.763, 3.366, 36.444]], "species": ["Ti", "Pt", "Pt", "Pt", "Ti", "Pt", "Ti", "Pt", "Pt", "Pt", "Pt", "Si", "Ti", "Pt", "Si", "Pt", "Si", "Si", "Si", "Si", "Si", "Si", "Si", "Si", "Si", "C", "C", "C", "C", "C", "C", "C", "C", "C", "Si", "Si", "Si", "Si", "Si", "Si", "Si", "Si", "Si", "C", "C", "C", "C", "C", "C", "C", "C", "C", "Si", "Si", "Si", "Si", "Si", "Si", "Si", "Si", "Si", "C", "C", "C", "C", "C", "C", "C", "C", "C", "Si", "Si", "Si", "Si", "Si", "Si", "Si", "Si", "Si", "C", "C", "C", "C", "C", "C", "C", "C", "C", "Si", "Si", "Si", "Si", "Si", "Si", "Si", "Si", "Si", "C", "C", "C", "C", "C", "C", "C", "C", "C", "Si", "Si", "Si", "Si", "Si", "Si", "Si", "Si", "Si", "C", "C", "C", "C", "C", "C", "C", "C", "C", "Si", "Si", "Si", "Si", "Si", "Si", "Si", "Si", "Si", "C", "C", "C", "C", "C", "C", "C", "C", "C", "Si", "Si", "Si", "Si", "Si", "Si", "Si", "Si", "Si", "C", "C", "C", "C", "C", "C", "C", "C", "C", "Si", "Si", "Si", "Si", "Si", "Si", "Si", "Si", "Si", "C", "C", "C", "C", "C", "C", "C", "C", "C", "Si", "Si", "Si", "Si", "Si", "Si", "Si", "Si", "Ti", "Pt", "Pt", "Pt", "Pt", "Ti", "Ti", "Pt", "Pt", "Ti", "Pt", "Pt", "Pt", "Ti", "Pt", "Ti", "Pt", "Ti", "Pt", "Pt", "Ti", "Pt", "Pt", "Ti", "Pt", "Pt", "Ti", "Pt", "Ti", "Pt", "Pt", "Ti", "Pt", "Ti", "Pt", "Pt", "Ti", "Pt", "Pt", "Ti"], "cartesian_positions_angstrom": [[-5.411, 6.922, -14.811], [-2.992, 8.263, -14.804], [-5.55, 9.558, -14.767], [-3.232, 5.404, -14.653], [-3.474, 11.609, -14.093], [-7.426, 11.542, -13.795], [-0.559, 2.349, -13.371], [4.034, 2.392, -12.847], [-0.781, 5.062, -12.838], [1.582, 3.64, -12.763], [-0.877, 7.88, -12.7], [-2.889, 6.542, -12.598], [-3.116, 3.735, -12.477], [-4.779, 8.08, -12.578], [-5.424, 10.566, -12.568], [-2.833, 9.921, -12.527], [-1.523, 2.613, -10.543], [1.549, 2.712, -10.527], [-4.625, 13.285, -10.518], [-0.125, 5.273, -10.489], [-3.099, 5.442, -10.356], [-1.477, 7.984, -10.347], [-6.106, 10.634, -10.339], [-3.031, 10.645, -10.319], [-4.622, 7.985, -10.266], [1.499, 6.222, -9.979], [1.538, 0.901, -9.896], [-0.021, 3.526, -9.807], [3.084, 3.537, -9.803], [-4.575, 11.549, -9.737], [-1.536, 6.219, -9.698], [-3.039, 8.851, -9.699], [-4.616, 6.23, -9.643], [-6.146, 8.89, -9.659], [-0.01, 3.533, -7.922], [1.536, 0.896, -7.939], [1.529, 6.21, -7.953], [3.084, 3.544, -7.921], [-4.598, 11.555, -7.861], [-1.534, 6.212, -7.842], [-3.054, 8.874, -7.816], [-4.61, 6.219, -7.797], [-6.145, 8.89, -7.804], [1.532, 4.438, -7.311], [0.002, 1.77, -7.278], [-1.548, 4.419, -7.282], [3.07, 1.776, -7.271], [0.016, 7.088, -7.244], [-7.687, 9.792, -7.237], [-4.595, 9.777, -7.219], [-3.063, 7.099, -7.199], [-6.146, 7.11, -7.189], [0.003, 1.772, -5.376], [-7.689, 9.781, -5.349], [-6.157, 12.432, -5.368], [-6.149, 7.106, -5.32], [-4.606, 9.776, -5.337], [0.012, 7.09, -5.35], [-3.067, 7.099, -5.326], [1.537, 4.44, -5.387], [-1.541, 4.425, -5.371], [1.537, 0.895, -4.72], [-6.148, 8.887, -4.711], [-4.614, 11.553, -4.719], [-4.609, 6.206, -4.71], [-3.075, 8.877, -4.703], [-3.07, 3.543, -4.724], [-1.529, 6.202, -4.72], [3.074, 3.554, -4.738], [0.002, 3.549, -4.739], [1.538, 0.888, -2.832], [-6.152, 8.879, -2.832], [-4.614, 11.543, -2.832], [-4.614, 6.215, -2.832], [-3.076, 8.879, -2.832], [-3.076, 3.552, -2.832], [-1.538, 6.215, -2.832], [3.076, 3.552, -2.832], [0.0, 3.552, -2.832], [-6.152, 10.655, -2.209], [-4.614, 7.991, -2.209], [-3.076, 10.655, -2.209], [-3.076, 5.327, -2.209], [-1.538, 7.991, -2.209], [-1.538, 2.664, -2.209], [0.0, 5.327, -2.209], [0.0, 0.0, -2.209], [1.538, 2.664, -2.209], [-6.152, 10.655, -0.315], [-4.614, 7.991, -0.315], [-3.076, 10.655, -0.315], [-3.076, 5.327, -0.315], [-1.538, 7.991, -0.315], [-1.538, 2.664, -0.315], [0.0, 5.327, -0.315], [0.0, 0.0, -0.315], [1.538, 2.664, -0.315], [1.538, 0.888, 0.315], [-6.152, 8.879, 0.315], [-4.614, 11.543, 0.315], [-4.614, 6.215, 0.315], [-3.076, 8.879, 0.315], [-3.076, 3.552, 0.315], [-1.538, 6.215, 0.315], [3.076, 3.552, 0.315], [0.0, 3.552, 0.315], [1.538, 0.888, 2.203], [-6.152, 8.879, 2.203], [-4.614, 11.543, 2.203], [-4.614, 6.215, 2.203], [-3.076, 8.879, 2.203], [-3.076, 3.552, 2.203], [-1.538, 6.215, 2.203], [3.076, 3.552, 2.203], [0.0, 3.552, 2.203], [0.0, 1.776, 2.826], [-7.69, 9.767, 2.826], [-6.152, 12.431, 2.826], [-6.152, 7.103, 2.826], [-4.614, 9.767, 2.826], [0.0, 7.103, 2.826], [-3.076, 7.103, 2.826], [1.538, 4.44, 2.826], [-1.538, 4.44, 2.826], [0.004, 1.776, 4.712], [-7.691, 9.763, 4.72], [-6.148, 12.428, 4.717], [-6.152, 7.102, 4.729], [-4.614, 9.764, 4.727], [0.0, 7.105, 4.726], [-3.078, 7.106, 4.727], [1.539, 4.442, 4.718], [-1.537, 4.44, 4.719], [1.541, 0.884, 5.341], [-6.154, 8.877, 5.361], [-4.611, 11.539, 5.36], [-4.614, 6.219, 5.369], [-3.078, 8.882, 5.371], [-3.074, 3.555, 5.353], [-1.542, 6.217, 5.344], [3.081, 3.551, 5.332], [0.001, 3.55, 5.342], [3.084, 3.55, 7.212], [1.541, 0.886, 7.223], [-1.548, 6.209, 7.228], [-6.151, 8.876, 7.252], [0.001, 3.548, 7.229], [-4.602, 11.547, 7.252], [1.538, 6.216, 7.249], [-3.077, 8.882, 7.273], [-4.615, 6.217, 7.27], [1.557, 2.66, 7.824], [-6.149, 10.652, 7.851], [-0.015, 5.327, 7.832], [-1.542, 7.976, 7.875], [0.001, 0.01, 7.856], [-1.532, 2.645, 7.851], [-3.075, 5.332, 7.884], [-4.622, 8.003, 7.913], [-3.066, 10.662, 7.916], [1.561, 2.656, 9.705], [-6.164, 10.677, 9.73], [-0.03, 5.319, 9.723], [-1.537, 7.93, 9.772], [-0.006, 0.029, 9.755], [-1.52, 2.633, 9.753], [-3.043, 5.328, 9.803], [-4.627, 8.011, 9.824], [-3.07, 10.687, 9.836], [1.536, 6.188, 10.286], [0.032, 3.52, 10.29], [-4.63, 6.208, 10.363], [1.528, 0.902, 10.351], [-4.637, 11.577, 10.36], [-3.058, 8.881, 10.407], [3.075, 3.533, 10.447], [-1.523, 6.186, 10.496], [-6.148, 8.935, 10.512], [1.409, 5.809, 12.076], [-4.849, 6.181, 12.188], [0.378, 3.723, 12.11], [-5.007, 11.724, 12.194], [-2.807, 8.851, 12.243], [-7.522, 11.557, 12.269], [-6.191, 9.533, 12.378], [2.826, 3.28, 12.432], [-1.422, 5.923, 12.786], [-1.382, 3.415, 13.521], [0.678, 7.268, 13.658], [-3.498, 7.268, 13.802], [-4.103, 10.118, 13.743], [-8.611, 10.144, 14.238], [-1.441, 8.805, 14.403], [-6.298, 8.653, 14.542], [3.11, 3.655, 14.84], [0.718, 2.552, 14.888], [-6.456, 11.58, 15.013], [0.407, 5.146, 15.294], [-1.825, 6.836, 16.106], [-1.981, 4.171, 15.879], [-4.183, 5.604, 16.213], [-3.95, 8.405, 16.26], [-1.733, 9.894, 16.896], [-6.616, 9.812, 16.87], [-4.244, 11.042, 16.545], [0.478, 0.646, 16.8], [2.727, 2.188, 17.331], [0.22, 3.375, 17.414], [2.446, 4.841, 17.572], [-0.035, 6.041, 17.799], [-2.504, 5.025, 18.368], [-2.321, 7.835, 18.757], [-4.624, 6.446, 18.674], [-4.871, 9.063, 18.718], [-2.688, 10.529, 19.317], [-7.122, 10.732, 19.145], [-4.829, 12.089, 19.303], [-0.085, 1.563, 19.306], [2.063, 3.128, 19.837], [1.897, 5.812, 20.012], [-0.378, 4.51, 20.058], [-0.195, 7.265, 20.542], [-2.534, 6.16, 21.012], [-5.132, 7.387, 21.039], [-2.833, 8.732, 21.428], [-5.488, 9.988, 21.181]]}}], "notes_on_the_results": {"notes": ["the search could add or remove atoms at the chemical potentials given, as if from a reservoir, and the interface energy includes what that gained; had the two crystals been their only source, with pure elements left over, the same cells would give 2.21 J/m², or less if those elements reacted in turn"]}, "run_times": ["structure search with the learned potential PET-MAD (226 atoms): 1,316 s on 16 vCPUs (AMD EPYC).", "r²SCAN relaxation in our DFT code (226 atoms): 496 s on 16 vCPUs (Intel Xeon).", "r²SCAN single point in our DFT code (226 atoms): 991 s on 16 vCPUs (AMD EPYC)."]}